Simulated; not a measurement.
{"formula": "CuInTi4Se8", "space_group": "R3m", "property": "band gap and magnetic moments under pressure", "method": {"name": "r²SCAN, from cells of slightly less and more volume with the shape and atoms relaxed, at 0 K", "program": "dft", "known_error": "In our tests of r²SCAN on nine mostly stiff crystals without moments, the gap's dE/d ln V was on average 1.0 eV from the measured one and its dE/dP 7 meV per GPa, though a soft crystal's error per GPa can be many times that, and those tests say nothing of a magnet's slopes."}, "notes": ["The remaining notes are on the crystal's structure and ground state.", "r²SCAN can choose the wrong magnetic order, or give one to a crystal that really has none."], "caution": "Some of these results are doubtful; see the notes after them.", "structure": {"cell": {"a": 7.582, "c": 18.771}, "sites": [["Cu", "3a", 0, 0, 0], ["In", "3a", 0, 0, 0.2538], ["Ti", "3a", 0, 0, 0.6247], ["Ti", "9b", 0.1881, 0.8119, 0.4528], ["Se", "3a", 0, 0, 0.3904], ["Se", "3a", 0, 0, 0.8734], ["Se", "9b", 0.1613, 0.8387, 0.7044], ["Se", "9b", 0.1811, 0.8189, 0.1988]], "relaxed_in": "r²SCAN", "starting_structure": "a calculated one from the Open Quantum Materials Database"}, "values": {"gap_slope_with_pressure_meV_per_GPa": -5.7, "gap_slope_with_log_volume_eV": 0.42, "least_direct_gap_slope_with_log_volume_eV": 0.2, "log_moment_slope_with_log_volume": 0.58, "hydrostatic_bulk_modulus_GPa": 74.4}, "ground_state": {"method": "r²SCAN", "program": "dft", "energy_above_hull_meV_per_atom": 12, "band_gap_eV": 0.41, "magnetic_order": "antiferromagnetic"}, "notes_on_the_results": {"notes": ["With 2% less and more volume (steps of 0.02 in ln V), and the shape and atoms relaxed, in the same magnetic order, the pressure changes by +1.56 and −1.42 GPa, which is a bulk modulus of 74.4 GPa. Each 1% of volume changes a by 0.34% and c by 0.32%.", "The r²SCAN gap changes by −9 meV when squeezed and by +8 meV when stretched, so dE/d ln V is 0.42 eV and dE/dP is −5.7 meV per GPa.", "The least direct gap changes by −4 meV when squeezed and by +4 meV when stretched, so its dE/d ln V is 0.20 eV and its dE/dP is −2.7 meV per GPa.", "The integral of the spin density's size, which is 0.33 μB per atom, changes by −1.18% when squeezed and by +1.14% when stretched, so d ln m/d ln V is 0.58.", "A slope of under 1 eV in the volume is within the method's error, so even its sign is unsure.", "The remaining notes are on the crystal's structure and ground state.", "The crystal's relaxation began in space group F-43m with 14 atoms in the primitive cell, and didn't keep that symmetry.", "Without a U, the gap in r²SCAN of a compound with moments on an open d shell can be several times too narrow."]}, "run_times": {"this_property": ["r²SCAN relaxation in a fixed cell, 5 runs (28 atoms, 64 k-points, spin-polarised): from 46 s to 1.8 min (both of those: 5 steps) on 16 vCPUs, summing to 5.3 min.", "r²SCAN single point with band energies, 3 runs (28 atoms, 64 k-points, spin-polarised): from 26 s to 54 s (both of those: bands at 11 k-points) on 16 vCPUs (Intel Xeon), summing to 2.0 min.", "Together these used 1.9 vCPU-hours."]}}